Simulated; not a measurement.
{"formula": "NaScVCl6", "space_group": "P-31c", "property": "Bader charges", "method": {"name": "r²SCAN+U (U = 1 eV on V), with Bader's analysis of the density", "program": "our DFT code", "known_error": "In our tests on over 100 crystals, our DFT code's and VASP's mean charges of an element differed by 0.01 e in the median, and by about 0.3 e at most, in perchlorates, where our DFT code's match a calculation with all the electrons."}, "notes": ["A Bader charge is not an oxidation state: in a salt it's usually smaller, and in an alloy it also counts how the atoms share the space.", "Our own script averages the atoms' charges, and gives any maximum of the density on a bond between two like atoms of a non-metal or metalloid to those atoms.", "The remaining notes are on the crystal's structure and ground state.", "In our tests on five chlorides and bromides, the gap in r²SCAN with a U was up to 1.5 eV too narrow.", "r²SCAN+U can choose the wrong magnetic order, or give one to a crystal that really has none."], "caution": "The crystal's structure or ground state is in some doubt; see the notes after the results.", "structure": {"cell": {"a": 6.389, "c": 12.326}, "sites": [["Na", "2b", 0, 0, 0], ["Sc", "2c", "1/3", "2/3", 0.25], ["V", "2d", "2/3", "1/3", 0.25], ["Cl", "12i", -0.0006, 0.3564, 0.6352]], "relaxed_in": "r²SCAN+U (U = 1 eV on V)", "starting_structure": "a calculated one from the Alexandria database"}, "values": {"mean_charges_e": {"Na": 0.9, "Sc": 2.03, "V": 1.46, "Cl": -0.73}, "mean_basin_volumes_Å3": {"Na": 9.7, "Sc": 9.6, "V": 11.4, "Cl": 31.0}}, "ground_state": {"method": "r²SCAN+U", "program": "our DFT code", "energy_above_hull_meV_per_atom": 0, "magnetic_order": "ferromagnetic", "kind_of_order_is_decided_in_this_method": false}, "notes_on_the_results": {"notes": ["The remaining notes are on the crystal's structure and ground state.", "The magnetic order is undecided, since the lowest states are too close to rank with confidence."]}, "run_times": {"this_property": ["Our DFT code, r²SCAN+U single point with Bader charges (18 atoms, 108 k-points, spin-polarised): 21 s on 16 vCPUs (Intel Xeon)."]}}